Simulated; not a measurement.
{"formula": "BaMoO3(SeO3)", "space_group": "P2_1/c", "property": "point defect", "of": {"defect": "Cl on O's site", "site": ["O", "4e", 0.4927, 0.153, 0.3258]}, "method": {"name": "r²SCAN supercell at one k-point, searched from several starting structures in PBEsol, relaxed in VASP, given its energies by single points in our DFT code, corrected for its size, and set against HSE06's band edges", "program": "VASP 6.6.1 for the supercells' structures, with our DFT code for their energies, our DFT code for the band edges and the permittivity, and pydefect 0.10.1 for the correction", "known_error": "Twenty donors' levels were 0.15 eV from measured ones on average, but the seven deeper than 0.1 eV were 0.4 off and the worst 1.4; formation energies were 0.5 eV off for Schottky and Frenkel pairs, nearly all in halides, and a like calculation of neutral oxygen vacancies was 0.8 eV off. All those tests but the oxygen vacancies' had VASP's energies for the supercells, and not our DFT code's. The cells weren't relaxed again in our DFT code, which would usually change the energies only slightly. A capture's relaxation and emission peak are more sensitive to that."}, "notes": ["Only the nearest neighbours are listed, so longer bonds may be left out. In such a compound of Mo, HSE06's gap may be too wide as well as too narrow, and the levels' depths err with it. The edges' error also passes into the formation energies of charged states, and of those with a shallow or localised carrier.", "The remaining notes are on the crystal's structure and ground state.", "In a wide-gap oxide of Ti, V, Nb, Ta, Mo or W, the gap in r²SCAN is typically 0 to 15% below the measured edge of absorption, by our tests."], "caution": "Some of these results are doubtful; see the notes after them.", "values": {"host_band_gap_eV": 4.42, "stable_charges": [1, -1], "further_charges_may_be_stable": true, "transition_levels": [{"charges": "+1/-1", "above_valence_band_eV": 2.99, "below_conduction_band_eV": 1.43}], "formation_energy_with_fermi_level_at_valence_band_top_eV": {"+1": -0.9, "0": 2.13, "-1": 5.07}, "formation_energy_with_fermi_level_in_mid_gap_eV": 1.31, "growth_for_these_energies": {"favours_the_defect": "most", "chemical_potentials_from_elements_at_0_K_eV": {"Cl": -1.2, "O": -1.14}, "in_equilibrium_with": ["Cl₂ gas at 1000 K and 1 bar", "elemental Se", "solid BaMoO₄ from the Materials Project"]}}, "structure": {"cell": {"a": 6.274, "b": 10.217, "c": 8.399, "beta": 95.21}, "sites": [["Ba", "4e", 0.2335, 0.1906, 0.0124], ["Mo", "4e", 0.2731, 0.5793, 0.2319], ["Se", "4e", 0.2084, 0.6025, 0.8243], ["O", "4e", 0.0611, 0.0173, 0.2254], ["O", "4e", 0.0834, 0.7388, 0.7409], ["O", "4e", 0.1058, 0.6137, 0.0043], ["O", "4e", 0.3114, 0.088, 0.6982], ["O", "4e", 0.3163, 0.5894, 0.4414], ["O", "4e", 0.4927, 0.153, 0.3258]], "relaxed_in": "r²SCAN", "starting_structure": "a calculated one from the Materials Project"}, "ground_state": {"method": "r²SCAN", "program": "our DFT code", "energy_above_hull_meV_per_atom": 0, "magnetic_order": "none"}, "notes_on_the_results": {"notes": ["Charges from +1 to −1 were calculated, in a supercell of 72 atoms whose images lie 10.0 Å apart. There, at one mean-value k-point, away from Γ, VASP relaxed twelve defect structures with PBEsol, and then, with r²SCAN, the best at each charge that the defect held. A relaxation stops, often at its first step in the second functional, once it is predicted to gain under 4 meV more in the first or 8 meV in the second, and that gain is counted. One that runs out of steps may have up to 50 meV left. The size correction (after Kumagai and Oba) uses a static permittivity of 10.4 to 14.5 by axis. Of the two sites on which it settled, it is on the one that is lowest at a charge of +1, by 0.47 eV in PBEsol. Its other charges were started only there, and on another site its levels may differ. Of the six sites that O has, only three were calculated.", "Aligned by the mean electrostatic potential, HSE06's valence-band top lies 0.63 eV below r²SCAN's, and its conduction-band bottom 0.38 eV above r²SCAN's, whose gap is 3.41 eV with the supercell's settings. Unless it is said below, a deep level stays put while those edges move, so its depth changes by that edge's shift.", "The formation energies and levels are from single points in our DFT code with r²SCAN, at the same k-point, on the structures that VASP relaxed: the perfect cell's and the defect's at charges of +1, 0 and −1. The elements' energies are our DFT code's too, as the chemical potentials are. The structures, the spins, the orbitals that decide which states count and the relaxation that follows a capture are VASP's. So are r²SCAN's own gap and band edges above, and the energy by which the perfect crystal traps a carrier, which therefore compares only roughly with the energies here.", "The level (+1/−1) takes more than one electron at once, but there the charge 0 lies 0.04 eV higher, so near that a negative U isn't shown.", "At a charge of +1, it has 1 Mo at 2.39 Å, 1 O at 2.91 Å, 2 Ba at 2.99 to 3.19 Å and 1 Se at 3.18 Å, where O had 1 Mo at 1.76 Å, 1 O at 2.81 Å, 2 Ba at 2.85 to 2.99 Å and 1 Se at 3.16 Å. At a charge of −1, it has 1 Mo at 2.60 Å, 6 O at 2.86 to 3.14 Å, 2 Ba at 2.89 to 3.31 Å and 2 Se at 3.06 to 3.10 Å, where O had 1 Mo at 1.76 Å, 5 O at 2.72 to 3.09 Å, 2 Ba at 2.85 to 2.99 Å and 1 Se at 3.16 Å, and lies 0.4 Å off the site, and one O atom has moved 0.7 Å off its site.", "It didn't settle on every site, so a lower one may have been missed.", "Cl₂ and O₂ are taken as no richer than at 1000 K and 1 bar, and all else is at 0 K. With the Fermi level less than 0.90 eV above the valence-band top its energy is below zero, so it would form until it had pushed the Fermi level back. The supercell's shape and volume were held, and the strain around this Cl reaches its images, so the formation energies may be too high or too low.", "At one or more charges, the potentials at the distant atoms, on which the correction for the supercell's size is aligned, disagree among themselves. So that correction is unusually uncertain there, and the values that it's likeliest to spoil aren't given."]}, "run_times": {"this_property": ["Our DFT code, r²SCAN single point (36 atoms, 24 k-points): 34 s on 4 vCPUs (AMD EPYC).", "Our DFT code, HSE06 single point with band energies (36 atoms, 12 k-points, bands at 2 k-points): 4.0 min on 16 vCPUs (AMD EPYC).", "Our DFT code, r²SCAN single point with band energies (36 atoms, 45 k-points, bands at 4 k-points): 14 s on 16 vCPUs (AMD EPYC).", "Our DFT code, r²SCAN DFPT Γ-point phonons, permittivity and Born charges with their ground state (36 atoms, 24 k-points, further k-points of its own for the field's response): 2.3 min on 16 vCPUs (AMD EPYC).", "pydefect, finite-size charge corrections, 12 runs: 2 to 3 s each on 4 vCPUs, summing to 28 s.", "Our DFT code, r²SCAN single point, 4 runs (72 atoms, 1 k-point): from 26 s to 96 s (spin-polarised) on 4 vCPUs (Intel Xeon), summing to 4.4 min.", "Its runs, timed or not, include those on the perfect crystal, and any on an element, but not those behind its hull of competing phases."]}}